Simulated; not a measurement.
{"formula": "Y4CuAg", "space_group": "P4/mmm", "property": "optical response and colour of a metal", "method": {"name": "r²SCAN", "program": "dft", "known_error": "In our tests on 21 metals, its reflectance near 633 nm missed the measured one by 4 percentage points in the median, but by 19 to 28 in copper, TiN and AuAl₂, and in an earlier test by 38 in VN."}, "notes": ["The spectrum is that of independent particles, without local fields or spin–orbit coupling. The free electrons' damping isn't calculated, but taken as 0.1 eV. The transitions between bands are smeared by 0.1 eV, and their lifetimes, which would smooth peaks and dips, are left out.", "A reflectance is a flat surface's at normal incidence, and the colour is that of its mirror reflection in daylight. They and ε are means over polarisations. The film is free-standing and has that mean ε, and the sunlight is AM1.5G. The sphere is far smaller than the wavelength, and a value for a range is a mean over photon energy.", "These are the figures of the magnetic order that is given, and can change much with that order. The plasma energy and colour can be far off if the moments are false.", "The lowest plasmon is taken as the first energy at which ε₁ rises through zero with an ε₂ under 2, or under 5 if that zero is sharp. The strongest peak of energy loss can lie far higher. Over 8 eV ε₁ often grazes zero, so the plasmon can be many eV wide, and another zero could have counted. Its energy hasn't been tested against measurement.", "The remaining notes are on the crystal's structure and ground state.", "r²SCAN can give a metal moments that are too large, or that the real one lacks, and can choose the wrong order."], "structure": {"cell": {"a": 3.555, "c": 12.416}, "sites": [["Y", "2g", 0, 0, 0.35], ["Y", "2h", 0.5, 0.5, 0.1353], ["Cu", "1a", 0, 0, 0], ["Ag", "1d", 0.5, 0.5, 0.5]], "relaxed_in": "r²SCAN", "starting_structure": "a calculated one from the Alexandria database"}, "values": {"unscreened_plasma_energy_of_free_electrons_eV": 2.69, "least_unscreened_plasma_energy_over_polarisations_eV": 1.54, "polarisation_of_plasmon_and_onset": "across c", "lowest_plasmon_eV": 11.86, "interband_onset_eV": null, "reflectance_percent": {"450 nm": 46, "550 nm": 50, "633 nm": 52, "650 nm": 55}, "permittivity_at_633_nm": {"ε1": -3.6, "ε2": 12}, "interband_ε2": {"0.5 eV": 68, "0.75 eV": 42, "1 eV": 39, "1.25 eV": 25, "1.5 eV": 20, "2 eV": 12, "3 eV": 8.2, "5 eV": 5.5}, "plasmonic_quality_−ε1/ε2_at_633_nm": 0.31, "colour_CIELAB": {"L*": 76, "a*": 1, "b*": 4, "C*": 4}, "sunlight_absorbed_by_an_opaque_piece_percent": 43, "daylight_through_a_10_nm_film_percent": 36, "width_of_hyperbolic_range_eV": 0.0, "absorption_of_a_small_sphere_in_water_um2_per_um3": {"400 to 700 nm": 25, "700 to 1350 nm": 6.2}, "mean_interband_ε2_from_800_to_2500_nm": 36}, "ground_state": {"method": "r²SCAN", "program": "dft", "energy_above_hull_meV_per_atom": 46, "magnetic_order": "antiferromagnetic"}, "notes_on_the_results": {"notes": ["The free electrons' plasma energy is 2.69 eV (3.1 across c and 1.5 along c). The plasmon is given for light polarised across c, where the crystal conducts best. That polarisation's ε₁ first rises through zero at 3.47 eV, but with an ε₂ of 7.0 that is too damped to count as a plasmon. The lowest zero that is sharp, or has little loss, is the plasmon at 11.86 eV.", "For light polarised across c, the ε₂ of the transitions between bands is already over 1 at 0.3 eV, the lowest energy that is looked at, so no onset is given. A clear window, in which it stays under 1 just above the plasmon, is looked for only where the plasmon lies under 5 eV.", "At 633 nm, depending on the polarisation, it reflects 50% across c and 57% along c, a contrast of 8 points by the unrounded values.", "The absorption of a small sphere of it in water has no strong, clear peak between 0.5 and 5 eV, but rises to 75 μm² per μm³ by 5 eV. The sphere's plasmon needs ε₁ near −3.5 and a small ε₂.", "From 3.77 eV to 4.37 eV, ε₁ is negative for one polarisation and positive for another, and that is the widest of several such stretches. But to count as hyperbolic it has to be larger in size than ε₂ in both, and no such range is 0.05 eV wide. Within that stretch it comes nearest at 4.30 eV, where ε is 0.65 + 7.7i across c and −0.46 + 5.6i along c."]}, "run_times": {"this_property": ["r²SCAN single point with independent-particle optics (6 atoms, 588 k-points, 147-point k-mesh for the optics, 106 bands, k·p interpolation between the k-points, spin-polarised): 1.9 min on 4 vCPUs (AMD EPYC)."]}}